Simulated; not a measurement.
{"formula": "La2SnS5", "space_group": "Pbam", "property": "point defect", "of": {"defect": "N on S's site", "site": ["S", "4g", 0.1867, 0.0697, 0]}, "method": {"name": "r²SCAN supercell at one k-point, searched from several starting structures in PBEsol, corrected for its size, and set against HSE06's band edges", "program": "VASP 6.6.1, with our DFT code for the band edges and the permittivity, and pydefect 0.10.1 for the correction", "known_error": "Twenty-four acceptors' levels were 0.26 eV from measured ones on average, and mostly too deep; formation energies were 0.5 eV off for Schottky and Frenkel pairs, nearly all in halides, and a like calculation of neutral oxygen vacancies was 0.8 eV off."}, "notes": ["Charges from +1 to −1 were calculated, in a supercell of 64 atoms whose images lie 11.3 Å apart. There, at one mean-value k-point, away from Γ, VASP relaxed twelve defect structures with PBEsol, and then, with r²SCAN, the best at each charge that the defect held. A relaxation stops, often at its first step in the second functional, once it is predicted to gain under 4 meV more in the first or 8 meV in the second, and that gain is counted. One that runs out of steps may have up to 50 meV left. The size correction (after Kumagai and Oba) uses a static permittivity of 22 to 27 by axis, from our DFT code's perturbation theory with r²SCAN. That functional gives this crystal a direct gap of only 0.31 eV, so the permittivity is a rough one, from a coarse k-mesh that avoids the points of high symmetry. Of three sites it is on the one that is lowest at a charge of −1, by 0.08 and 0.12 eV in PBEsol. Its other charges were started only there, and on another site its levels may differ.", "N₂ is taken as no richer than at 1000 K and 1 bar, and all else is at 0 K.", "Only the nearest neighbours are listed, so longer bonds may be left out."], "caution": "The crystal's structure or ground state is in some doubt; see the notes after the results.", "values": {"host_band_gap_eV": 0.59, "stable_charges": [1, 0], "transition_levels": [{"charges": "+1/0", "above_valence_band_eV": 0.59, "below_conduction_band_eV": 0.01, "kind": "shallow donor"}], "formation_energy_with_fermi_level_at_valence_band_top_eV": {"+1": 2.19, "0": 2.78, "-1": 3.85}, "formation_energy_with_fermi_level_in_mid_gap_eV": 2.49, "growth_for_these_energies": {"favours_the_defect": "most", "chemical_potentials_from_elements_at_0_K_eV": {"N": -1.03, "S": -0.71}, "in_equilibrium_with": ["N₂ gas at 1000 K and 1 bar", "solid La₂S₃ from the Materials Project", "solid SnS from the Materials Project"]}}, "structure": {"cell": {"a": 7.978, "b": 11.352, "c": 4.024}, "sites": [["La", "4g", 0.0742, 0.3312, 0], ["Sn", "2b", 0, 0, 0.5], ["S", "2d", 0, 0.5, 0.5], ["S", "4g", 0.1867, 0.0697, 0], ["S", "4h", 0.1431, 0.7987, 0.5]], "relaxed_in": "r²SCAN", "starting_structure": "a calculated one from the Materials Project"}, "ground_state": {"method": "r²SCAN", "program": "our DFT code", "energy_above_hull_meV_per_atom": 0, "magnetic_order": "none"}, "notes_on_the_results": {"notes": ["Aligned by the mean electrostatic potential, HSE06's valence-band top lies 0.30 eV below r²SCAN's, and its conduction-band bottom 0.08 eV above r²SCAN's, whose gap is 0.21 eV with the supercell's settings. These values leave out spin–orbit coupling, which hardly changes the ground state's gap. Unless it is said below, a deep level stays put while those edges move, so its depth changes by that edge's shift.", "The level (+1/0) is shallow: no deeper state of its electron was found by a search that began in PBEsol, and a hydrogen-like model with a calculated band mass of 0.21 free-electron masses binds it by under 0.01 eV. No negative state was found to be stable in the gap (though the crossing (+1/−1) lies only 0.24 eV inside the conduction band).", "At a charge of +1, it has 1 S at 1.72 Å, 1 Sn at 2.21 Å and 2 La at 2.62 to 2.80 Å, where S had 2 Sn at 2.63 Å and 3 La at 3.10 to 3.31 Å (of which 1 La is now 4.08 Å away and 1 Sn is now 4.18 Å away), and lies 1.3 Å off the site.", "At a charge of −1 it or the atoms near it can rearrange, but the best such structure that was found misses being stable by 0.48 eV where it comes nearest: it has 2 Sn at 2.13 Å and 1 La at 2.44 Å, where S had 2 Sn at 2.63 Å and 3 La at 3.10 to 3.31 Å (of which 2 La are now 3.52 to 3.99 Å away), and lies 0.5 Å off the site.", "The remaining notes are on the crystal's structure and ground state.", "In r²SCAN, a gap as narrow as this crystal's is often half the real one, or less."]}, "run_times": {"this_property": ["Our DFT code, r²SCAN single point (16 atoms, 24 k-points): 13 s on 4 vCPUs (AMD EPYC).", "Our DFT code, HSE06 single point with band energies, 2 runs (16 atoms, 48 k-points): 2.0 min (bands at 1 k-point) and 2.6 min (bands at 4 k-points) on 32 vCPUs (AMD EPYC).", "Our DFT code, r²SCAN single point with band energies (16 atoms, 72 k-points, bands at 4 k-points): 24 s on 4 vCPUs (AMD EPYC).", "Our DFT code, r²SCAN DFPT permittivity and Born charges with their ground state (16 atoms, 30 k-points): 2.5 min on 16 vCPUs (AMD EPYC).", "Our DFT code, r²SCAN DFPT Γ-point phonons with their ground state (16 atoms, 30 k-points): 21 min on 16 vCPUs (AMD EPYC).", "pydefect, finite-size charge corrections, 11 runs: 2 to 3 s each on 4 vCPUs (AMD EPYC), summing to 31 s.", "Its runs, timed or not, include those on the perfect crystal, and any on an element, but not those behind its hull of competing phases."]}}